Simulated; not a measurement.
{"formula": "BaAlSi5O2N7", "space_group": "P1", "property": "elastic stiffness", "method": {"name": "r²SCAN, from the stresses under strains of about 1% with the atoms relaxed, at 0 K", "program": "dft", "known_error": "In our tests of r²SCAN on semiconductors and insulators without moments, the bulk modulus was typically 6% from the measured one (167 crystals), and the shear modulus 4%, mostly too high (57)."}, "notes": ["The constants are the independent ones, in Voigt's notation, with x along a and y in the plane of a and b.", "The first three moduli are a polycrystal's, as Hill's means of Reuss's and Voigt's bounds, and they give the sound speeds and the Debye temperature. The hydrostatic bulk modulus is a single crystal's, in the limit of zero pressure. The minimum conductivity is Cahill's estimate of what vibrations alone would carry in the same solid fully disordered, at high temperature, and isn't the crystal's.", "An elastically stable crystal can still have unstable vibrations.", "The remaining notes are on the crystal's structure and ground state.", "The gap in r²SCAN is typically 20 to 30% too narrow, by our tests."], "values": {"bulk_modulus_GPa": 164, "shear_modulus_GPa": 93.5, "young_modulus_GPa": 236, "poisson_ratio": 0.26, "elastically_stable": true, "elastic_constants_GPa": {"C11": 334, "C12": 75.8, "C13": 71.7, "C22": 306, "C23": 131, "C33": 298, "C44": 80.6, "C55": 94.8, "C66": 93.0, "C14": 10.1, "C15": -4.2, "C16": -2.7, "C24": 21.3, "C25": 1.0, "C26": -3.3, "C34": 25.7, "C35": -5.9, "C36": -3.9, "C45": 0.5, "C46": -1.9, "C56": -30.5}, "density_g_per_cm3": 3.69, "hydrostatic_bulk_modulus_GPa": 161, "bulk_modulus_bounds_GPa": [161, 166], "shear_modulus_bounds_GPa": [89.4, 97.6], "universal_anisotropy_index": 0.49, "bulk_over_shear_modulus": 1.75, "young_moduli_along_x_y_z_GPa": [308, 241, 233], "linear_compressibilities_along_x_y_z_per_TPa": [2.15, 1.93, 2.13], "longitudinal_sound_speed_km_per_s": 8.84, "transverse_sound_speed_km_per_s": 5.03, "mean_sound_speed_km_per_s": 5.6, "debye_temperature_K": 723, "minimum_lattice_thermal_conductivity_W_per_m_K": 2.0}, "structure": {"cell": {"a": 4.897, "b": 6.78, "c": 6.821, "alpha": 74.51, "beta": 69.67, "gamma": 69.05}, "sites": [["Ba", "1a", 0, 0, 0], ["Al", "1a", 0.6222, 0.5063, 0.1564], ["Si", "1a", 0.1222, 0.3089, 0.3432], ["Si", "1a", 0.2879, 0.8325, 0.4861], ["Si", "1a", 0.3041, 0.4394, 0.8636], ["Si", "1a", 0.6166, 0.1175, 0.5443], ["Si", "1a", 0.792, 0.632, 0.6676], ["O", "1a", 0.4166, 0.7503, 0.2563], ["O", "1a", 0.8739, 0.4753, 0.4996], ["N", "1a", 0.0155, 0.0753, 0.4591], ["N", "1a", 0.0393, 0.4202, 0.1075], ["N", "1a", 0.115, 0.6594, 0.6928], ["N", "1a", 0.4388, 0.1998, 0.7807], ["N", "1a", 0.4883, 0.2759, 0.3293], ["N", "1a", 0.5721, 0.5298, 0.8965], ["N", "1a", 0.5716, 0.8688, 0.5577]], "relaxed_in": "r²SCAN", "starting_structure": "a calculated one from the Materials Project"}, "ground_state": {"method": "r²SCAN", "program": "dft", "energy_above_hull_meV_per_atom": 0, "magnetic_order": "none"}, "run_times": {"this_property": ["r²SCAN relaxation in a fixed cell for the elastic constants, 7 runs (16 atoms, 108 k-points): from 16 s (5 steps) to 29 s (6 steps) on 16 vCPUs, summing to 2.5 min.", "r²SCAN relaxation in a fixed cell for the elastic constants, 2 runs (16 atoms, 108 k-points, 5 steps): 4 s each on one H100 GPU.", "r²SCAN relaxation in a fixed cell for the elastic constants, 4 runs (16 atoms, 108 k-points): from 45 s to 2.9 min (both of those: 5 steps) on 4 vCPUs, summing to 7.2 min.", "Together these used 70 vCPU-minutes and 8 s of an H100."]}}